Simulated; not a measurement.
{"formula": "ScTaIr2", "space_group": "Pm", "property": "optical response and colour of a metal", "method": {"name": "r²SCAN", "program": "dft", "known_error": "In our tests on 21 metals, its reflectance near 633 nm missed the measured one by 4 percentage points in the median, but by 19 to 28 in copper, TiN and AuAl₂, and in an earlier test by 38 in VN."}, "notes": ["The spectrum is that of independent particles, without local fields or spin–orbit coupling. The free electrons' damping isn't calculated, but taken as 0.1 eV. The transitions between bands are smeared by 0.1 eV, and their lifetimes, which would smooth peaks and dips, are left out.", "A reflectance is a flat surface's at normal incidence, and the colour is that of its mirror reflection in daylight. They and ε are means over polarisations. The film is free-standing and has that mean ε, and the sunlight is AM1.5G. The sphere is far smaller than the wavelength, and a value for a range is a mean over photon energy.", "The lowest plasmon is taken as the first energy at which ε₁ rises through zero with an ε₂ under 2, or under 5 if that zero is sharp. The strongest peak of energy loss can lie far higher. Over 8 eV ε₁ often grazes zero, so the plasmon can be many eV wide, and another zero could have counted. Its energy hasn't been tested against measurement."], "values": {"unscreened_plasma_energy_of_free_electrons_eV": 4.61, "least_unscreened_plasma_energy_over_polarisations_eV": 3.95, "polarisation_of_plasmon_and_onset": "in the direction in which the crystal conducts best", "lowest_plasmon_eV": 14.16, "interband_onset_eV": null, "reflectance_percent": {"450 nm": 50, "550 nm": 52, "633 nm": 55, "650 nm": 56}, "permittivity_at_633_nm": {"ε1": 1.9, "ε2": 23}, "interband_ε2": {"0.5 eV": 43, "0.75 eV": 40, "1 eV": 39, "1.25 eV": 33, "1.5 eV": 30, "2 eV": 22, "3 eV": 17, "5 eV": 14}, "colour_CIELAB": {"L*": 78, "a*": 0, "b*": 2, "C*": 2}, "sunlight_absorbed_by_an_opaque_piece_percent": 42, "daylight_through_a_10_nm_film_percent": 21, "width_of_hyperbolic_range_eV": 0.0, "absorption_of_a_small_sphere_in_water_um2_per_um3": {"400 to 700 nm": 12, "700 to 1350 nm": 4.2}, "mean_interband_ε2_from_800_to_2500_nm": 37}, "structure": {"cell": {"a": 2.971, "b": 4.578, "c": 4.856, "beta": 95.19}, "sites": [["Sc", "1a", 0, 0, 0], ["Ta", "1b", 0.103, 0.5, 0.5605], ["Ir", "1a", 0.5811, 0, 0.4763], ["Ir", "1b", 0.4983, 0.5, 0.0709]], "relaxed_in": "r²SCAN", "starting_structure": "a calculated one from the Alexandria database"}, "ground_state": {"method": "r²SCAN", "program": "dft", "energy_above_hull_meV_per_atom": 85, "magnetic_order": "none"}, "notes_on_the_results": {"notes": ["The free electrons' plasma energy is 4.61 eV (5.0 perpendicular to the bc plane, 4.8 along b and 3.9 along c). The plasmon is given for light polarised in the direction in which the crystal conducts best. That polarisation's ε₁ first rises through zero at 0.91 eV, but with an ε₂ of 29 that is too damped to count as a plasmon. The lowest zero that is sharp, or has little loss, is the plasmon at 14.16 eV.", "Up to 8 eV, the mean ε₂ of the transitions between bands has a local peak of 43 at 0.6 eV. For light polarised in the direction in which the crystal conducts best, the ε₂ of the transitions between bands is already over 1 at 0.3 eV, the lowest energy that is looked at, so no onset is given. A clear window, in which it stays under 1 just above the plasmon, is looked for only where the plasmon lies under 5 eV.", "At 633 nm, by axis, ε is −1.1 + 22i at 26° from c, −0.10 + 18i along b and 6.9 + 28i at 31° from a. Depending on the polarisation, the reflectance runs from 52 to 57%, a contrast of 5 points.", "The absorption of a small sphere of it in water has no strong, clear peak between 0.5 and 5 eV, but rises to 38 μm² per μm³ by 5 eV. The sphere's plasmon needs ε₁ near −3.5 and a small ε₂.", "From 0.56 eV to 2.04 eV, ε₁ is negative for one polarisation and positive for another, and that is the widest of several such stretches. But to count as hyperbolic it has to be larger in size than ε₂ in both, and no such range is 0.05 eV wide. Within that stretch it comes nearest at 0.77 eV, where ε is −9.3 + 30i perpendicular to the bc plane and 13 + 46i along c."]}, "run_times": {"this_property": ["r²SCAN single point with independent-particle optics (4 atoms, 924 k-points, 462-point k-mesh for the optics, 72 bands, k·p interpolation between the k-points): 1.8 min on 4 vCPUs (Intel Xeon)."]}}